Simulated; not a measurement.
{"material": "amorphous B₃₇Al₂₉Si₂₅Ti₉ oxide", "family": "silicate glasses and oxynitrides", "design": {"base": "B", "second": "Ti", "second_percent": 9, "third": "Si", "third_percent": 25, "fourth": "Al", "fourth_percent": 29, "nitrogen": 0}, "nominal_atomic_percent": {"Al": 10.86, "B": 13.86, "O": 62.55, "Si": 9.36, "Ti": 3.37}, "method": "One cell of this glass, which learned potentials quenched from the melt and DFT then relaxed. One cell's values scatter about the glass's. Springs kept the hot anions from pairing. So fast a quench leaves more disorder than a real glass has, and the composition may really crystallise or unmix. VASP then calculated the cells in r²SCAN+rVV10 at one k-point, without spin. A cell counts as relaxed if no force is over 0.15 eV/Å. A learned potential proposes how the ions follow a strain or a field, and directions in which it slides are pinned. That can leave one cell's modulus a fifth too high. The moduli are Voigt's averages, an upper bound. Neighbours are counted within 1.32 times the cation's usual distance to its three nearest anions, and their means are over the cations. The mean bond length averages each kind of bond's median. The formation energy is from the elements' crystals and molecules, whose runs had their own cutoff and k-meshes, with no correction. The electrons' responses are plain r²SCAN's. The spectrum is of independent electrons on a finer mesh, with the empty bands raised by HSE06's shift. Tauc's line is fitted where α is 30,000 to 100,000 per cm, and no gap is given where it ends well below the cells' lowest transitions. The index is at 633 nm, from ε∞ in a finite field, with that spectrum's dispersion.", "check_against_measurements": {"summary": "Against measurements on dense films and bulk glasses of oxides and oxynitrides, this method's mean error, and its root-mean-square error in a change, were: density 1% low and 5% (45 cases); Young's modulus 18% low and 21% (29 cases); index 1% high and 3% (34 cases); dielectric constant κ 3% low and 37% (76 cases); Tauc gap 13% low and 23% (31 cases, and 1 with no value). Over amorphous materials of all sorts, they were 1% high and 2% for 50 bond lengths, and 1% high and 13% for 53 coordination numbers. No formation energy or thermal conductivity was compared.", "properties": {"density": {"bar": "met", "least_change_taken_as_resolved": "12%"}, "Young's modulus": {"bar": "missed, with an error in a change of 21% (23% among films), against a bar of 11% and 64% for predicting no change", "least_change_taken_as_resolved": "26%"}, "refractive index": {"bar": "missed, with an error in a change of 4.1% among films, against a bar of 3.5% and 19% for predicting no change", "least_change_taken_as_resolved": "7%"}, "dielectric constant κ": {"bar": "missed, with an error in a change of 37% (45% among films), against a bar of 15% and 90% for predicting no change", "least_change_taken_as_resolved": "57%"}, "Tauc gap": {"bar": "missed, with an error in a change of 23%, against a bar of 9% and 39% for predicting no change", "least_change_taken_as_resolved": "26%"}, "mean bond length": {"bar": "missed, with an error in a change of 2.7% among films, against a bar of 2% and 22% for predicting no change", "least_change_taken_as_resolved": "4%"}, "mean coordination number": {"bar": "missed, with an error in a change of 13% (15% among films), against a bar of 10% and 69% for predicting no change", "least_change_taken_as_resolved": "17%"}}}, "atoms_in_the_cell": {"Al": 11, "B": 13, "O": 60, "Si": 9, "Ti": 3}, "density_g_per_cm3": 2.252, "youngs_modulus_gpa": 56.559, "mean_coordination": 3.944, "mean_bond_length_angstrom": 1.645, "formation_energy_ev_per_atom": -2.871, "static_dielectric_constant": 4.799, "refractive_index": 1.536, "tauc_gap_ev": 4.64, "bulk_modulus_gpa": 47.036, "shear_modulus_gpa": 21.76, "electronic_dielectric_constant": 2.32, "hse06_gap_between_levels_at_gamma_ev": 4.364, "failures": [], "structure_from_the_learned_potential": {"cubic_cell_side_angstrom": 10.956, "positions_angstrom": {"Al": [[0.785, 1.405, 10.166], [2.357, 10.161, 9.395], [7.409, 3.852, 2.338], [1.956, 10.946, 1.349], [4.29, 9.64, 3.455], [9.055, 1.804, 8.157], [5.854, 1.457, 3.697], [10.226, 3.815, 10.033], [10.378, 4.373, 2.407], [6.235, 10.191, 9.71], [1.404, 8.312, 4.086]], "B": [[3.416, 1.473, 3.548], [6.201, 2.109, 9.007], [0.707, 7.945, 9.964], [10.404, 1.473, 1.817], [6.922, 10.138, 4.918], [6.319, 3.557, 4.963], [4.61, 9.288, 1.086], [0.821, 5.831, 0.482], [7.657, 3.027, 10.894], [10.19, 8.335, 8.035], [4.373, 0.374, 8.137], [1.083, 8.18, 1.443], [8.427, 6.337, 3.283]], "O": [[10.423, 2.688, 2.392], [0.534, 9.886, 4.059], [7.232, 6.944, 2.982], [10.118, 2.034, 9.635], [3.51, 3.739, 6.743], [10.524, 7.816, 9.277], [9.61, 0.325, 7.448], [0.611, 7.265, 0.355], [5.26, 5.544, 7.659], [5.398, 2.566, 5.331], [5.326, 3.054, 8.425], [2.416, 0.442, 10.655], [7.043, 0.394, 4.423], [0.138, 9.108, 7.363], [7.372, 1.787, 8.421], [1.479, 7.537, 2.531], [0.8, 7.198, 5.203], [8.96, 8.078, 7.57], [9.341, 6.869, 4.088], [7.998, 2.631, 1.234], [5.358, 0.726, 9.068], [6.086, 1.077, 1.925], [4.394, 0.37, 3.978], [2.879, 1.955, 4.85], [10.717, 4.986, 0.719], [3.59, 3.132, 0.265], [10.097, 5.449, 6.148], [2.915, 9.213, 4.465], [1.213, 3.193, 10.148], [2.25, 0.832, 2.948], [6.392, 2.521, 10.487], [8.437, 3.886, 10.263], [1.004, 9.461, 1.174], [9.436, 3.107, 7.085], [3.596, 9.965, 1.737], [7.623, 9.447, 2.083], [3.277, 4.677, 9.138], [6.76, 7.255, 6.481], [4.241, 2.399, 2.872], [6.696, 9.154, 8.426], [7.552, 9.653, 5.982], [8.651, 5.072, 2.661], [0.489, 1.105, 0.969], [9.426, 0.562, 2.028], [2.069, 5.407, 0.284], [3.714, 10.185, 8.354], [5.135, 8.399, 2.125], [10.406, 4.937, 8.73], [0.237, 5.07, 3.713], [5.122, 9.425, 10.855], [6.024, 9.186, 4.176], [1.849, 8.536, 9.704], [7.552, 10.845, 10.687], [6.954, 3.065, 3.841], [6.535, 4.767, 5.48], [0.923, 0.156, 8.809], [7.96, 5.223, 7.641], [5.859, 4.212, 1.633], [1.131, 0.343, 6.272], [4.074, 1.108, 7.031]], "Si": [[7.468, 8.553, 7.175], [10.665, 6.105, 4.822], [2.552, 4.062, 10.426], [3.906, 2.356, 6.051], [6.657, 5.695, 6.862], [0.124, 10.733, 7.405], [6.66, 8.436, 2.799], [9.497, 4.662, 7.422], [4.373, 4.259, 8.043]], "Ti": [[5.092, 2.702, 1.151], [7.747, 0.27, 1.423], [1.8, 10.879, 4.664]]}}, "structure_relaxed_by_dft": {"cubic_cell_side_angstrom": 10.977, "positions_angstrom": {"Al": [[0.785, 1.402, 10.18], [2.362, 10.19, 9.402], [7.449, 3.829, 2.346], [1.967, 10.971, 1.341], [4.295, 9.663, 3.469], [9.07, 1.809, 8.174], [5.859, 1.457, 3.706], [10.25, 3.808, 10.059], [10.404, 4.395, 2.419], [6.266, 10.215, 9.734], [1.393, 8.317, 4.094]], "B": [[3.416, 1.476, 3.551], [6.211, 2.103, 9.022], [0.72, 7.963, 9.965], [10.427, 1.484, 1.807], [6.927, 10.169, 4.949], [6.344, 3.554, 4.981], [4.623, 9.333, 1.086], [0.825, 5.847, 0.48], [7.672, 3.005, 10.909], [10.213, 8.359, 8.04], [4.387, 0.369, 8.135], [1.075, 8.201, 1.441], [8.443, 6.348, 3.287]], "O": [[10.441, 2.713, 2.358], [0.508, 9.887, 4.075], [7.256, 6.977, 2.984], [10.138, 2.03, 9.65], [3.514, 3.739, 6.757], [10.555, 7.828, 9.277], [9.633, 0.337, 7.458], [0.63, 7.284, 0.338], [5.278, 5.534, 7.678], [5.404, 2.576, 5.332], [5.321, 3.05, 8.452], [2.425, 0.448, 10.665], [7.042, 0.41, 4.464], [0.136, 9.142, 7.367], [7.388, 1.808, 8.421], [1.433, 7.541, 2.536], [0.793, 7.21, 5.22], [8.982, 8.103, 7.577], [9.355, 6.868, 4.108], [8.005, 2.599, 1.233], [5.383, 0.716, 9.066], [6.1, 1.067, 1.936], [4.403, 0.373, 3.974], [2.891, 1.966, 4.848], [10.742, 5.011, 0.736], [3.601, 3.136, 0.268], [10.098, 5.475, 6.185], [2.89, 9.244, 4.443], [1.209, 3.193, 10.175], [2.243, 0.832, 2.946], [6.405, 2.505, 10.501], [8.467, 3.871, 10.3], [1.019, 9.487, 1.182], [9.466, 3.122, 7.121], [3.604, 10.004, 1.738], [7.621, 9.496, 2.097], [3.273, 4.666, 9.152], [6.783, 7.256, 6.504], [4.25, 2.401, 2.865], [6.716, 9.16, 8.458], [7.547, 9.672, 6.014], [8.663, 5.076, 2.666], [0.493, 1.102, 0.961], [9.451, 0.569, 2.036], [2.07, 5.41, 0.277], [3.71, 10.211, 8.354], [5.148, 8.446, 2.137], [10.428, 4.948, 8.772], [0.227, 5.067, 3.749], [5.147, 9.471, 10.879], [6.035, 9.211, 4.195], [1.856, 8.569, 9.717], [7.587, 10.886, 10.698], [6.971, 3.061, 3.848], [6.572, 4.76, 5.508], [0.93, 0.165, 8.816], [7.976, 5.227, 7.686], [5.899, 4.186, 1.63], [1.135, 0.359, 6.275], [4.092, 1.111, 7.029]], "Si": [[7.482, 8.562, 7.197], [10.678, 6.111, 4.854], [2.555, 4.059, 10.449], [3.912, 2.359, 6.054], [6.681, 5.693, 6.887], [0.127, 10.767, 7.412], [6.672, 8.468, 2.814], [9.518, 4.678, 7.462], [4.377, 4.257, 8.059]], "Ti": [[5.102, 2.695, 1.156], [7.77, 0.281, 1.419], [1.764, 10.906, 4.652]]}}, "run_times": ["melt and quench on the learned potential PET-MAD-S 1.6 (with VASP's single points, to correct its pressure), 6 runs (96 to 101 atoms): 5,959 to 6,636 s each on 4 vCPUs (AMD EPYC).", "r²SCAN+rVV10 relaxation in VASP, 6 runs (96 to 101 atoms): 359 to 1,211 s each on 16 vCPUs (AMD EPYC, Intel Xeon).", "r²SCAN response to a field in VASP, 4 runs (96 to 99 atoms): 1,231 to 1,974 s each on 16 vCPUs (AMD EPYC, Intel Xeon).", "r²SCAN response to a field in VASP (again, by damped steps, as the Born charges had missed their sum rule), 3 runs (96 to 99 atoms): 1,518 to 2,927 s each on 16 vCPUs (AMD EPYC, Intel Xeon).", "r²SCAN+rVV10 force constants in VASP, 4 runs (96 to 99 atoms): 507 to 674 s each on 16 vCPUs (AMD EPYC, Intel Xeon).", "r²SCAN+rVV10 elastic constants in VASP, 6 runs (96 to 101 atoms): 1,094 to 1,800 s each on 16 vCPUs (AMD EPYC).", "HSE06 levels in VASP, 4 runs (96 to 99 atoms): 103 to 158 s each on 16 vCPUs (AMD EPYC).", "r²SCAN optical spectrum in VASP, 4 runs (96 to 99 atoms): 501 to 786 s each on 16 vCPUs (AMD EPYC, Intel Xeon)."]}